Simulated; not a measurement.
{"material": "amorphous Ta₅₈Bi₁₉Ti₁₆Hf₇ oxide", "nominal_atomic_percent": {"Bi": 5.95, "Hf": 2.19, "O": 68.7, "Ta": 18.15, "Ti": 5.01}, "how_its_cells_were_made": "The learned potential PET-MAD-S 1.6 cooled 6 melts of about 100 atoms (starting temperature 4000 to 4400 K) at 88 to 96 K/ps, with its pressure corrected to DFT's, to 45% of their starting temperature, and then to 300 K in a few ps. VASP, in r²SCAN+rVV10 without spin, then relaxed each glass's atoms and volume at 0 K. Springs kept the hot anions from pairing. So fast a quench leaves more disorder than a real glass has, and the composition may really crystallise or unmix.", "cells": 6, "density": {"method": "The volume that VASP's r²SCAN+rVV10 gave after the learned potential's quench.", "known_error": "It was 4% from the measured density (root mean square) in 45 oxide glasses and dense films.", "g_per_cm3": 7.62}, "thermal_conductivity": {"method": "Calculated by the harmonic theory of Allen and Feldman, in r²SCAN+rVV10 without spin, by our plane-wave PAW DFT code. That relaxed each cell's atoms again at its volume, to 0.003 eV/Å, and found its force constants by perturbation theory, at 500 eV and Γ. They were interpolated to 4×4×4 wavevectors, with the long-ranged forces of the Born charges. A mode's diffusivity sums its couplings to the others by the heat flux, and we gave that sum's delta function a Gaussian's standard deviation of 1 to 1.1 meV, which is four spacings of the lower half of the modes. The modes have Bose–Einstein statistics, and the structure is frozen at every temperature. Anharmonicity, the long free paths of sound waves, any electrons' heat and a film's interfaces are left out.", "known_error": "It usually reads low, and it failed its check on films. For about 55 bulk oxide glasses at room temperature, it gave a median 0.8 of the measured value, and 0.65 to 1.1 for eight in ten. About a quarter of those were measured as diffusivities, which we multiplied by our own heat capacities. For 19 oxide and nitride films the median was 0.8 too, but that range was 0.5 to 1.6, and it predicted the changes between one laboratory's films no better than assuming none. In–Zn and In–Ga–Zn oxides read 0.45 to 0.75, and no oxide of Hf or Zr could be checked. Other temperatures are nearly unchecked, and the cold values can be much lower still, as Si₃N₄'s was at 100 K.", "numerical_tests": "In tests on three to fourteen oxide cells each, other k-points, a higher cutoff or HSE06 moved the value at 300 K by under 2%. Twice the atoms moved Al₂O₃'s by 2%, and SiO₂'s by −1 ± 8%. VASP's force constants, with our own sum, agreed within 3% in two cells.", "cautions": ["Some of these results are doubtful; see the notes after them."], "at_300_k_w_per_m_k": 0.684, "its_standard_error_over_the_cells": 0.02, "by_cell_at_300_k_w_per_m_k": {"1": 0.673, "2": 0.745, "3": 0.77, "4": 0.64, "5": 0.649, "6": 0.628}, "thermal_diffusivity_at_300_k_mm2_per_s": 0.299, "by_temperature_w_per_m_k": {"100 K": 0.34, "150 K": 0.468, "200 K": 0.563, "250 K": 0.633, "300 K": 0.684, "400 K": 0.751, "500 K": 0.789, "600 K": 0.813}, "notes_on_the_results": {"cautions": ["In cell 3, some interpolated modes away from Γ are imaginary, and are left out."]}}, "minimum_thermal_conductivity": {"method": "Cahill and Pohl's formula, for comparison, with the speeds of sound from Voigt's averages of VASP's r²SCAN+rVV10 elastic constants. For those a learned potential proposed how the ions follow a strain.", "known_error": "For about 75 oxides and nitrides, the value at 300 K was a median 1.0 times the measured one, and 0.7 to 1.6 for eight in ten. Such cells' Young's moduli average about a fifth under the measured ones, so the speeds are probably a tenth low.", "longitudinal_and_transverse_speeds_km_per_s": [3.98, 2.12], "at_300_k_w_per_m_k": 0.75, "at_high_temperature_w_per_m_k": 0.8}, "thermodynamics": {"method": "Our harmonic sums over the same r²SCAN+rVV10 modes of our DFT code, at constant volume.", "known_error": "They weren't checked against measurements. They leave out anharmonicity, expansion, the glass transition and the configurational entropy.", "heat_capacity_j_per_g_k": {"100 K": 0.134, "150 K": 0.193, "200 K": 0.239, "250 K": 0.274, "300 K": 0.3, "400 K": 0.334, "500 K": 0.354, "600 K": 0.366}, "vibrational_entropy_at_300_k_j_per_k_and_mole_of_atoms": 21.3, "zero_point_energy_mev_per_atom": 68.4}, "vibrations": {"method": "Our sums over the same harmonic r²SCAN+rVV10 modes and Allen–Feldman diffusivities of our DFT code, with the cells pooled. A participation ratio is 1 where all atoms share a mode's energy equally.", "known_error": "They weren't checked against measurements. In four cells of various glasses, VASP's wavenumbers agreed within about 5 cm⁻¹ (root mean square). So small a cell describes the lowest band poorly, and overstates a localised mode's participation ratio.", "columns": ["per cent of the modes", "their mean diffusivity in mm²/s", "per cent of the conductivity at 300 K", "their mean participation ratio at Γ", "per cent of the infrared intensity at Γ, by the Born charges of every cell"], "by_wavenumber_per_cm": {"0 to 50": [3.3, 0.569, 8.3, 0.17, 0.2], "50 to 100": [9.5, 0.357, 14.8, 0.21, 1.2], "100 to 150": [9.0, 0.304, 11.8, 0.31, 2.3], "150 to 200": [8.7, 0.27, 9.8, 0.37, 3.4], "200 to 250": [8.3, 0.275, 9.2, 0.39, 6.6], "250 to 300": [7.7, 0.304, 9.0, 0.38, 8.6], "300 to 350": [7.1, 0.323, 8.4, 0.39, 8.9], "350 to 400": [6.9, 0.29, 6.8, 0.34, 6.8], "400 to 450": [6.2, 0.236, 4.7, 0.31, 6.4], "450 to 500": [5.5, 0.225, 3.7, 0.24, 7.1], "500 to 550": [4.5, 0.218, 2.7, 0.21, 8.4], "550 to 600": [4.1, 0.241, 2.4, 0.21, 9.5], "600 to 650": [4.3, 0.259, 2.5, 0.21, 10.2], "650 to 700": [3.9, 0.265, 2.0, 0.22, 8.2], "700 to 750": [2.5, 0.271, 1.2, 0.21, 4.3], "750 to 800": [1.9, 0.318, 1.0, 0.22, 2.0], "800 to 850": [2.1, 0.302, 0.9, 0.2, 2.1], "850 to 900": [1.9, 0.244, 0.6, 0.17, 1.9], "900 to 950": [1.9, 0.14, 0.3, 0.11, 1.5], "950 to 1000": [0.7, 0.063, 0.0, 0.06, 0.4]}}, "dielectric_response": {"method": "Perturbation theory in r²SCAN+rVV10 by our DFT code, on a shifted 2×2×2 mesh, with the ions' part from the harmonic modes at Γ. One soft mode can dominate that part in a cell, so these are medians over every cell.", "known_error": "These weren't themselves checked against measurements. In 356 oxide cells both constants were a median 2% above those of a method in VASP, whose static constant erred by about 25% against measured oxides. That one was 1.6 to 1.8 times too high for five of nine films with much La or Zr, and only 0.4 to 0.6 of the four highest measured constants, those of Nb₂O₅, SrTa₂O₆, LaLuO₃ and a bismuth borate.", "electronic_dielectric_constant": 4.6, "static_dielectric_constant": 24.3, "mean_born_charges_e": {"Bi": 4.61, "Hf": 5.28, "O": -2.56, "Ta": 6.2, "Ti": 4.91}}, "run_times": ["r²SCAN+rVV10 relaxation, perturbation theory with a field and Allen–Feldman sums in our DFT code, 6 runs (99 to 102 atoms): 439 to 745 s each on 16 vCPUs (AMD EPYC)."]}